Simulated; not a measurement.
{"formula": "Ca2MnPt3Si4", "space_group": "P-4m2", "property": "Bader charges", "method": {"name": "r²SCAN, with Bader's analysis of the density", "program": "our DFT code", "known_error": "In our tests on over 100 crystals, our DFT code's and VASP's mean charges of an element differed by 0.01 e in the median, and by about 0.3 e at most, in perchlorates, where our DFT code's match a calculation with all the electrons."}, "notes": ["Sites are numbered by element in the order of the structure's list, and are given only where an element's atoms differ by 0.05 e or more.", "A Bader charge is not an oxidation state: in a salt it's usually smaller, and in an alloy it also counts how the atoms share the space.", "Our own script averages the atoms' charges, and gives any maximum of the density on a bond between two like atoms of a non-metal or metalloid to those atoms.", "Electrons between the atoms, as in an electride, count as an atom's unless the density has a maximum there.", "The values leave out spin–orbit coupling.", "The remaining notes are on the crystal's structure and ground state.", "r²SCAN can give a metal moments that are too large, or that the real one lacks, and can choose the wrong order."], "caution": "The crystal's structure or ground state is in some doubt; see the notes after the results.", "structure": {"cell": {"a": 4.114, "c": 10.244}, "sites": [["Ca", "2g", 0, 0.5, 0.2511], ["Mn", "1a", 0, 0, 0], ["Pt", "1b", 0.5, 0.5, 0], ["Pt", "2g", 0, 0.5, 0.6251], ["Si", "1c", 0.5, 0.5, 0.5], ["Si", "1d", 0, 0, 0.5], ["Si", "2g", 0, 0.5, 0.863]], "relaxed_in": "r²SCAN", "starting_structure": "a calculated one from the Alexandria database"}, "values": {"mean_charges_e": {"Ca": 1.42, "Mn": 0.54, "Pt": -1.92, "Si": 0.6}, "charges_of_unlike_sites_e": {"Pt1": -1.52, "Pt2": -2.12, "Si1": 1.1, "Si2": 1.13, "Si3": 0.08}, "mean_basin_volumes_Å3": {"Ca": 12.8, "Mn": 13.3, "Pt": 25.9, "Si": 14.1}}, "ground_state": {"method": "r²SCAN", "program": "our DFT code", "energy_above_hull_meV_per_atom": 0, "magnetic_order": "antiferromagnetic"}, "notes_on_the_results": {"notes": ["The remaining notes are on the crystal's structure and ground state.", "In its magnetic order, a distortion shifts atoms by up to 0.01 Å, which is averaged out in the structure that is given."]}, "run_times": {"this_property": ["Our DFT code, r²SCAN single point with Bader charges (20 atoms, 280 k-points, spin-polarised): 76 s on 16 vCPUs (AMD EPYC)."]}}